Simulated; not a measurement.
{"formula": "YPd15Bi4", "space_group": "P4/mmm", "property": "electric field gradients and quadrupole couplings", "method": {"name": "r²SCAN", "program": "dft", "known_error": "In our tests on 74 crystals, 83 quadrupole couplings of various elements lay typically 10% from the measured ones, and within 25% four times in five, though small ones can be far off."}, "notes": ["Spin–orbit coupling is left out, which can move the gradients at and beside Bi. In our tests it moved some heavy elements' by next to nothing, and Bi's in Bi₂Se₃ by over half."], "caution": "Some of these results are doubtful; see the notes after them.", "values": {"sites": null}, "structure": {"cell": {"a": 4.111, "c": 20.377}, "sites": [["Y", "1a", 0, 0, 0], ["Pd", "1c", 0.5, 0.5, 0], ["Pd", "2e", 0, 0.5, 0.5], ["Pd", "2h", 0.5, 0.5, 0.2021], ["Pd", "2h", 0.5, 0.5, 0.4], ["Pd", "4i", 0, 0.5, 0.1002], ["Pd", "4i", 0, 0.5, 0.2999], ["Bi", "2g", 0, 0, 0.1986], ["Bi", "2g", 0, 0, 0.3996]], "relaxed_in": "r²SCAN", "starting_structure": "a calculated one from the Alexandria database"}, "ground_state": {"method": "r²SCAN", "program": "dft", "energy_above_hull_meV_per_atom": 19, "magnetic_order": "none"}, "notes_on_the_results": {"notes": ["The gradients are for atoms at rest. Vzz is the tensor's principal value of largest size, in 10²¹ V/m², and η its asymmetry. C_Q is the size of eQVzz/h, for ²⁰⁹Bi, which has spin 9/2 and Q = −422 mb (arXiv:2503.19488). A site's number counts its element's sites in the structure's order. None is given as a value, since a gradient at Bi didn't settle.", "At Bi1, Vzz = +5.83 along c and η = 0, so ²⁰⁹Bi has C_Q = 59.5 MHz and its highest NQR line at 9.91 MHz.", "The gradient at Bi2 didn't settle, since its Vzz of about +1.73 changes by 0.73 on a coarser mesh of k-points.", "By Löwdin's projections, Bi1's p orbital along the axis of Vzz holds 0.99 electrons, and the two across it 1.02 each on average. These counts move charge from anions to cations, so they compare only between sites with like neighbours, and to about 0.03 electron. In our tests an imbalance of under 0.2 electron followed the gradient poorly.", "Vzz at other sites: Y +1.71, Pd1 −9.37, Pd2 −7.96, Pd3 −8.21, Pd4 −7.61, Pd5 −9.42, Pd6 −8.41.", "At another element's site that isn't called unsure, a coarser mesh of k-points may change the gradient by up to a quarter, or by 0.04 × 10²¹ V/m² where it is small."]}, "run_times": {"this_property": ["r²SCAN single point with electric field gradients, 2 runs (20 atoms, 800 eV cutoff): 1.9 min (576 k-points) and 2.5 min (288 k-points) on 16 vCPUs (Intel Xeon).", "r²SCAN single point (20 atoms, 676 k-points): 83 s on 16 vCPUs (Intel Xeon).", "Together these used 92 vCPU-minutes."]}}